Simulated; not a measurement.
{"formula": "Ba2CaAsO6", "space_group": "Fm-3m", "property": "magnetocrystalline anisotropy and orbital moments", "method": {"name": "r²SCAN with spin–orbit coupling, by second variation with a local stand-in for r²SCAN's exchange–correlation kernel in the spins' response", "program": "dft", "known_error": "On 20 ferromagnetic metals in our tests, given their measured structures and orders, it had the measured easy direction for 15 and the anisotropy constant within a factor of two for 10, but another order can reverse its sign."}, "notes": ["These values belong to the calculated collinear order, which may well not be the real one, and another order would have others.", "The finest k-mesh has 343 points, with 86 empty bands and a smearing of 0.1 eV.", "By its cubic symmetry the crystal has no anisotropy of second order.", "The remaining notes are on the crystal's structure and ground state.", "r²SCAN can give a metal moments that are too large, or that the real one lacks, and can choose the wrong order."], "caution": "The crystal's structure or ground state is in some doubt; see the notes after the results.", "structure": {"cell": {"a": 8.249}, "sites": [["Ba", "8c", 0.25, 0.25, 0.25], ["Ca", "4a", 0, 0, 0], ["As", "4b", 0.5, 0.5, 0.5], ["O", "24e", 0.277, 0, 0]], "relaxed_in": "r²SCAN", "starting_structure": "a calculated one from the Alexandria database"}, "values": {"anisotropy_constant_MJ_per_m3": null}, "ground_state": {"method": "r²SCAN", "program": "dft", "energy_above_hull_meV_per_atom": 111, "magnetic_order": "ferromagnetic"}, "notes_on_the_results": {"notes": ["None of the figures below is given as a value, since it is an oxide or a halide that comes out as a metal, which is often false and then spoils the anisotropy.", "Spin–orbit coupling is added to the collinear state by second variation. In r²SCAN the spin moments within atomic spheres are O 0.16 μB. The net spin moment gives μ₀M = 0.08 T.", "Orbital moments within atomic spheres, in second variation, with the spins along a, and positive where parallel to the atom's spin: O 0.002 μB.", "The remaining notes are on the crystal's structure and ground state.", "The crystal's carriers and moments are those of holes in its anions' p bands. A functional without exact exchange spreads such holes too far, and so can a hybrid on the same symmetric structure. A real crystal would probably trap them, on single anions or in bonds between two, and not be a magnetic metal."]}, "run_times": {"this_property": ["r²SCAN single point with force-theorem magnetic anisotropy (10 atoms, 7×7×7 k-mesh, spin-polarised): 20 s on 4 vCPUs (AMD EPYC)."]}}